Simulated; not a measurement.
{"formula": "CaMgO2", "space_group": "Pnma", "property": "relaxed structure and formation energy", "method": {"name": "r²SCAN", "program": "dft", "known_error": "On oxides and halides in our tests, it missed measured formation enthalpies by 0.07 eV per atom and volumes by 1% on average. Its competing phases and elements may have used any of our builds. Put on one zero, their energies agreed within 0.13 meV per atom in nine of ten, but about one magnetic run in fifty ended in another state."}, "notes": ["A learned potential took the relaxation's first steps, and DFT finished it. No distortion of lower symmetry was looked for, except any that an order of spins or orbitals brings, so the crystal may be unstable against one.", "The hull is built from a list of measured and predicted phases of these elements, in the same method. Most of those were relaxed by a learned potential and then loosely by DFT, which in a few left the potential's cell as it was.", "A label such as O1 counts that element's sites, in the structure's order.", "The formation energy is relative to fcc Ca, hcp Mg and O₂ molecules.", "Our list of phases has no other structure of this formula, so none was compared.", "The gap in r²SCAN is typically 20 to 30% too narrow, by our tests."], "structure": {"cell": {"a": 5.503, "b": 3.222, "c": 10.611}, "sites": [["Ca", "4c", 0.095, 0.25, 0.1413], ["Mg", "4c", 0.4057, 0.25, 0.8918], ["O", "4c", 0.1436, 0.25, 0.7526], ["O", "4c", 0.223, 0.25, 0.4856]], "relaxed_in": "r²SCAN", "before_relaxation": {"source": "a calculated one from the Open Quantum Materials Database", "space_group": "Pnma", "cell": {"a": 5.496, "b": 3.214, "c": 10.607}, "sites": [["Ca", "4c", 0.096, 0.25, 0.1412], ["Mg", "4c", 0.4048, 0.25, 0.8916], ["O", "4c", 0.1429, 0.25, 0.7524], ["O", "4c", 0.2241, 0.25, 0.4858]]}}, "values": {"formation_energy_eV_per_atom": -2.994, "energy_above_hull_meV_per_atom": 102, "cohesive_energy_eV_per_atom": 5.36, "band_gap_eV": 4.07, "gap_is_direct": true, "least_direct_gap_eV": 4.07, "density_g_per_cm3": 3.4, "volume_Å3_per_atom": 11.76, "magnetic_order": "none", "dimensions_of_bonding": 3, "is_polar": false, "nearest_neighbours_Å": {"Mg–O": 2.02, "Ca–O": 2.36}, "neighbours": {"Ca": "7 O at 2.36 to 2.52 Å", "Mg": "5 O (3 at 2.02, 1 at 2.06 and 1 at 2.18 Å) [MgO₅ trigonal bipyramid]", "O1": "2 Mg at 2.02 and 2.06 Å (176° apart) and 4 Ca (2 at 2.36 and 2 at 2.46 Å)", "O2": "3 Mg (2 at 2.02 and 1 at 2.18 Å) and 3 Ca (1 at 2.45 and 2 at 2.52 Å)"}, "shortest_distances_of_other_pairs_Å": {"Mg–Mg": 2.99, "Ca–Mg": 3.11, "Ca–Ca": 3.22}, "lowest_mixture_of_other_formulas": [{"formula": "CaO", "space_group": "Fm-3m", "share_of_atoms": 0.5, "formation_energy_eV_per_atom": -3.219, "structure_is_from": "the Materials Project"}, {"formula": "MgO", "space_group": "Fm-3m", "share_of_atoms": 0.5, "formation_energy_eV_per_atom": -2.973, "structure_is_from": "the Materials Project"}], "energy_above_that_mixture_meV_per_atom": 102}, "notes_on_the_results": {"notes": ["Through its 7 O, Ca shares faces with 2 Ca, edges with 4 Ca and 7 Mg, and corners with 4 Ca and 3 Mg. Through its 5 O, Mg shares edges with 7 Ca and 2 Mg, and corners with 3 Ca and 4 Mg (Mg–O–Mg 106 to 176°).", "No moments survive from a start with parallel spins.", "The band gap is direct, at Γ."]}, "run_times": {"relaxation_and_ground_state": ["The learned potential PET-MAD, first guess at the structure, which DFT may not use (16 atoms): 11 s on 4 vCPUs (AMD EPYC).", "r²SCAN single point, 2 runs (16 atoms): 13 s (60 k-points, spin-polarised) and 17 s (216 k-points) on 4 vCPUs (AMD EPYC).", "r²SCAN relaxation (16 atoms, 60 k-points, 5 steps): 13 s on 4 vCPUs (AMD EPYC).", "r²SCAN single point with band energies (16 atoms, 60 k-points, bands at 84 k-points): 10 s on 16 vCPUs (AMD EPYC).", "r²SCAN single point with band energies (16 atoms, 60 k-points, bands at 4 k-points): 8 s on 4 vCPUs (AMD EPYC).", "Together these used 6.8 vCPU-minutes."]}}